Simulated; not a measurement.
{"formula": "NbMnSi", "space_group": "P-62m", "property": "surface energy and work function", "of": {"face": "(0 0 0 1)", "terminations": ["Nb3Si, with Mn3Si2 at 1.77 Å beneath it as cut", "Mn3Si2, with Nb3Si at 1.77 Å beneath it as cut"]}, "method": {"name": "r²SCAN on a slab", "program": "dft", "known_error": "In our r²SCAN tests on four faces of Fe and Ni, work functions were 0.25 to 1.0 eV too low, and Fe's mean surface energy matched measurement; other magnets' are untested."}, "notes": ["The slab was started in the crystal's magnetic order, and no other was tried at the face.", "The surface stress is rough: in our test on one face of a metal, it went from 0.8 to 1.9 N/m with the mesh and the thickness.", "The moments are sizes, for each element's outermost atoms, however deep those lie. Each is within a sphere whose radius is about 0.4 of its atom's shortest bond, so a change in that bond at the face changes the value by that alone.", "The cut breaks 24.6 Nb–Mn (2.82 to 2.94 Å), 16.4 Nb–Si (2.64 Å) and 8.2 Mn–Si (2.40 to 2.41 Å) bonds per nm², for the two new faces together.", "The slab's two sides differ, so its energy and stress are their means, and any pair of numbers is in the order of the terminations.", "The slab is bare and stoichiometric. A learned potential (PET-OMat) chose its cut and starting positions, from which r²SCAN relaxed it, with its middle held. A reconstruction may have been missed, and no other thickness was tried.", "The remaining notes are on the crystal's structure and ground state.", "A real form can lie above another if it is made at high pressure or temperature. DFT can also misrank two forms, as r²SCAN puts rutile above anatase, and hcp Co above bcc.", "r²SCAN can give a metal moments that are too large, or that the real one lacks, and can choose the wrong order."], "caution": "The crystal's structure or ground state is in some doubt; see the notes after the results.", "structure": {"cell": {"a": 6.495, "c": 3.537}, "sites": [["Nb", "3f", 0.4112, 0, 0], ["Mn", "3g", 0.7503, 0, 0.5], ["Si", "1a", 0, 0, 0], ["Si", "2d", "1/3", "2/3", 0.5]], "relaxed_in": "r²SCAN", "starting_structure": "a measured one from the Crystallography Open Database", "slab": {"atoms": 54, "thickness_A": 10.6, "surface_cell": {"a": 6.49, "b": 11.25, "gamma": 90.0}}}, "values": {"mean_surface_energy_J_per_m2": 2.59, "work_function_eV": [4.05, 4.24], "mean_tensile_surface_stress_averaged_over_directions_N_per_m": 1.7, "outer_atoms_move_out_from_slab_middle_A": [{"Nb": -0.16, "Si": 0.16}, {"Mn": 0.06, "Si": -0.02}], "moment_within_spheres_of_topmost_atoms_μB": [{"Mn": 2.74}, {"Mn": 3.61}], "their_moment_within_spheres_in_the_crystal_μB": [{"Mn": 2.81}, {"Mn": 2.81}]}, "ground_state": {"method": "r²SCAN", "program": "dft", "energy_above_hull_meV_per_atom": 11, "magnetic_order": "antiferromagnetic"}, "notes_on_the_results": {"notes": ["The remaining notes are on the crystal's structure and ground state.", "The crystal lies 11 meV per atom above another structure of this formula, one built by analogy with a form of NbFeSi, in space group Pnma.", "In its magnetic order, a distortion shifts atoms by up to 0.02 Å, which is averaged out in the structure that is given."]}, "run_times": {"this_property": ["The learned potential PET-OMat, first guess at the structure, which DFT may not use (18 atoms): 11 s on 4 vCPUs (Intel Xeon).", "The learned potential PET-OMat, screening and relaxations of candidate slabs, 4 runs: from 27 s (at most 96 atoms, 1 face) to 3.6 min (at most 96 atoms, 8 faces) on 16 vCPUs, summing to 7.4 min.", "r²SCAN relaxation in a fixed cell (90 atoms, 16 k-points, spin-polarised, cell with vacuum, 7 steps): 4.5 min on 16 vCPUs (AMD EPYC).", "r²SCAN single point (90 atoms, 30 k-points, spin-polarised, cell with vacuum): 13 s on one H100 GPU.", "r²SCAN single point (18 atoms, 840 k-points, spin-polarised): 69 s on 16 vCPUs (AMD EPYC).", "r²SCAN relaxation in a fixed cell, 2 runs (spin-polarised, cell with vacuum): 83 s (18 atoms, 66 k-points, 5 steps) and 3.6 min (54 atoms, 24 k-points, 7 steps) on 16 vCPUs (Intel Xeon).", "r²SCAN single point, 4 runs (spin-polarised): from 60 s (18 atoms, 855 k-points) to 8.9 min (54 atoms, 45 k-points, cell with vacuum) on 16 vCPUs (Intel Xeon), summing to 12 min.", "Together these used 8.2 vCPU-hours and 13 s of an H100.", "These runs were for 3 cuts of its faces together."]}}